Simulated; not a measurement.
{"formula": "Ba3SrN2F2", "space_group": "Cm", "property": "vacancy", "of": {"defect": "F vacancy", "site": ["F", "2a", 0.3428, 0, 0.1334], "charge": 0}, "method": {"name": "r²SCAN supercell, relaxed in a fixed cell", "program": "dft", "known_error": "In 25 pure metals the vacancy's energy was 0.3 eV from the measured one on average and up to 1.1 eV off, and five vacancies other than O's in compounds with a gap were 0.2 to 1.1 eV too low; no alloy or metallic compound was checked, and of magnetic compounds only two oxides, whose O vacancies were 0.3 and 0.9 eV too high."}, "notes": ["It is in a supercell of 64 atoms that repeats every 10.4 Å.", "In the compound the chemical potential of F is at most its element's, and wherever it is lower, the vacancy costs less by as much.", "Only the neutral defect was calculated, though in a crystal with a gap a charged one may cost less.", "An element's sites are numbered in the order in which the structure lists them.", "The remaining notes are on the crystal's structure and ground state.", "The gap in r²SCAN is typically 20 to 30% too narrow, by our tests."], "structure": {"cell": {"a": 13.252, "b": 3.918, "c": 6.832, "beta": 99.78}, "sites": [["Ba", "2a", 0, 0, 0], ["Ba", "2a", 0.2276, 0, 0.7363], ["Ba", "2a", 0.4973, 0, 0.4917], ["Sr", "2a", 0.7211, 0, 0.2358], ["N", "2a", 0.1115, 0, 0.3585], ["N", "2a", 0.6103, 0, 0.8665], ["F", "2a", 0.3428, 0, 0.1334], ["F", "2a", 0.8486, 0, 0.5698]], "relaxed_in": "r²SCAN", "starting_structure": "a calculated one, made by putting other elements into a structure from the Materials Project or the Crystallography Open Database and relaxing it with the learned potential PET-OMat"}, "values": {"formation_energy_with_its_atom_put_in_its_element_eV": 6.32, "the_same_with_no_atom_moved_eV": 6.39, "element_as": "F₂ molecules", "change_of_net_moment_muB": 1.0}, "ground_state": {"method": "r²SCAN", "program": "dft", "energy_above_hull_meV_per_atom": 3, "magnetic_order": "none"}, "notes_on_the_results": {"notes": ["Of the sites that DFT relaxed, the cheapest is F1.", "Relaxing moves the nearest atoms: 2 Sr by 0.09 Å outwards; 4 Ba by 0.05 Å outwards on average.", "The crystal's gap in r²SCAN is 1.47 eV, and the vacancy leaves 1.0 electrons in it, about 0.8 eV above the valence band.", "A learned potential (PET-OMat) gave DFT its first guesses, and found no other low minimum by pushing the atoms around this vacancy. Also relaxed: F2, 0.07 eV higher (its largest move is Sr's 0.07 Å and its highest filled level lies about 1.0 eV above the valence band)."]}, "run_times": {"this_property": ["The learned potential PET-OMat, relaxations of a supercell with a vacancy (63 atoms, 2 defect positions): 33 s on 16 vCPUs (AMD EPYC).", "r²SCAN relaxation in a fixed cell, 5 runs (9 k-points): from 29 s (64 atoms, 5 steps) to 1.7 min (63 atoms, spin-polarised, 4 steps) on 16 vCPUs (Intel Xeon), summing to 4.4 min.", "r²SCAN single point, 8 runs (63 atoms, spin-polarised): from 22 s to 2.3 min (both of those: 9 k-points) on 16 vCPUs, summing to 7.4 min.", "r²SCAN single point, 2 runs (8 atoms): 12 s (72 k-points) and 17 s (128 k-points) on 4 vCPUs (Intel Xeon).", "Together these used 3.3 vCPU-hours.", "Its runs, timed or not, include those on the perfect crystal, but not any shared ones behind its element's energy."]}}